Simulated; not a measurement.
{"formula": "La2Hf2O7", "space_group": "P2_1", "property": "infrared spectrum", "method": {"name": "r²SCAN, from the harmonic vibrations at Γ and the Born charges", "program": "dft", "known_error": "In our tests of r²SCAN on 200 measured infrared and Raman lines of 41 crystals, half of the frequencies were within 1.6% and nine in ten within 7%, soft ones worst, but no intensity was compared with a measurement."}, "notes": ["By symmetry, the optical modes are 65A + 64B, seen in both Raman and infrared spectra.", "Only a few kinds of bond are examined in naming a mode's motion, so it may also stretch others.", "The lines are at their harmonic, transverse frequencies. Stability away from Γ wasn't calculated. Intensities are areas, averaged over directions and for a mole of the formula as it's written. A relative one has the largest as 100. Brackets give the direction of the field that is absorbed. Only the main shares of the kinetic energy are given.", "The values leave out spin–orbit coupling.", "The remaining notes are on the crystal's structure and ground state.", "The gap in r²SCAN is typically 20 to 30% too narrow, by our tests."], "caution": "Some of these results are doubtful; see the notes after them.", "structure": {"cell": {"a": 8.038, "b": 5.726, "c": 13.765, "beta": 98.4}, "sites": [["La", "2a", 0.1425, 0, 0.069], ["La", "2a", 0.2278, 0.4459, 0.4052], ["La", "2a", 0.2815, 0.9353, 0.6204], ["La", "2a", 0.3566, 0.441, 0.9014], ["Hf", "2a", 0.0294, 0.4462, 0.6141], ["Hf", "2a", 0.0769, 0.9481, 0.8173], ["Hf", "2a", 0.4163, 0.4544, 0.1792], ["Hf", "2a", 0.4729, 0.9464, 0.3836], ["O", "2a", 0.0165, 0.1322, 0.6816], ["O", "2a", 0.0485, 0.7262, 0.5167], ["O", "2a", 0.0852, 0.2183, 0.9137], ["O", "2a", 0.1184, 0.6634, 0.7219], ["O", "2a", 0.1283, 0.7259, 0.9295], ["O", "2a", 0.1753, 0.3622, 0.1986], ["O", "2a", 0.2245, 0.0196, 0.3953], ["O", "2a", 0.2712, 0.3574, 0.5849], ["O", "2a", 0.3255, 0.0446, 0.802], ["O", "2a", 0.3774, 0.7514, 0.1067], ["O", "2a", 0.4078, 0.2444, 0.0595], ["O", "2a", 0.4293, 0.6257, 0.3206], ["O", "2a", 0.461, 0.7261, 0.5182], ["O", "2a", 0.4924, 0.6596, 0.7255]], "relaxed_in": "r²SCAN", "starting_structure": "a calculated one from the Materials Project"}, "values": {"infrared_active_lines": 129, "strongest_line_cm-1": 251, "its_intensity_km_per_mol": 847, "total_intensity_km_per_mol": 11786, "highest_polar_longitudinal_frequency_cm-1": 782, "lines": [{"frequency_cm-1": 40, "symmetry": "B (⊥ b)", "relative_intensity": 7, "raman_active": true, "kinetic_energy": "La 47%, Hf 36%, O 18%"}, {"frequency_cm-1": 47, "symmetry": "A (∥ b)", "relative_intensity": 1, "raman_active": true, "kinetic_energy": "La 67%, O 18%"}, {"frequency_cm-1": 65, "symmetry": "A (∥ b)", "relative_intensity": 0, "raman_active": true, "kinetic_energy": "Hf 51%, La 42%"}, {"frequency_cm-1": 66, "symmetry": "B (⊥ b)", "relative_intensity": 1, "raman_active": true, "kinetic_energy": "La 54%, Hf 36%"}, {"frequency_cm-1": 69, "symmetry": "A (∥ b)", "relative_intensity": 0, "raman_active": true, "kinetic_energy": "La 66%, Hf 27%"}, {"frequency_cm-1": 70, "symmetry": "B (⊥ b)", "relative_intensity": 7, "raman_active": true, "kinetic_energy": "La 59%, Hf 33%"}, {"frequency_cm-1": 80, "symmetry": "A (∥ b)", "relative_intensity": 4, "raman_active": true, "kinetic_energy": "La 73%, Hf 21%"}, {"frequency_cm-1": 85, "symmetry": "B (⊥ b)", "relative_intensity": 0, "raman_active": true, "kinetic_energy": "La 47%, Hf 40%"}, {"frequency_cm-1": 86, "symmetry": "B (⊥ b)", "relative_intensity": 3, "raman_active": true, "kinetic_energy": "Hf 65%, O 18%, La 16%"}, {"frequency_cm-1": 92, "symmetry": "A (∥ b)", "relative_intensity": 0, "raman_active": true, "kinetic_energy": "La 49%, Hf 38%"}, {"frequency_cm-1": 97, "symmetry": "A (∥ b)", "relative_intensity": 0, "raman_active": true, "kinetic_energy": "La 60%, Hf 34%"}, {"frequency_cm-1": 97, "symmetry": "B (⊥ b)", "relative_intensity": 3, "raman_active": true, "kinetic_energy": "La 48%, Hf 41%"}, {"frequency_cm-1": 100, "symmetry": "A (∥ b)", "relative_intensity": 0, "raman_active": true, "kinetic_energy": "La 56%, Hf 36%"}, {"frequency_cm-1": 100, "symmetry": "B (⊥ b)", "relative_intensity": 6, "raman_active": true, "kinetic_energy": "La 73%, Hf 15%"}, {"frequency_cm-1": 107, "symmetry": "A (∥ b)", "relative_intensity": 0, "raman_active": true, "kinetic_energy": "Hf 48%, La 45%"}, {"frequency_cm-1": 108, "symmetry": "B (⊥ b)", "relative_intensity": 3, "raman_active": true, "kinetic_energy": "La 63%, Hf 25%"}, {"frequency_cm-1": 111, "symmetry": "B (⊥ b)", "relative_intensity": 1, "raman_active": true, "kinetic_energy": "La 48%, Hf 47%"}, {"frequency_cm-1": 113, "symmetry": "A (∥ b)", "relative_intensity": 2, "raman_active": true, "kinetic_energy": "La 67%, Hf 26%"}, {"frequency_cm-1": 113, "symmetry": "B (⊥ b)", "relative_intensity": 3, "raman_active": true, "kinetic_energy": "Hf 48%, La 47%"}, {"frequency_cm-1": 115, "symmetry": "A (∥ b)", "relative_intensity": 0, "raman_active": true, "kinetic_energy": "Hf 53%, La 36%"}, {"frequency_cm-1": 119, "symmetry": "A (∥ b)", "relative_intensity": 0, "raman_active": true, "kinetic_energy": "Hf 59%, La 37%"}, {"frequency_cm-1": 122, "symmetry": "B (⊥ b)", "relative_intensity": 0, "raman_active": true, "kinetic_energy": "Hf 50%, La 39%"}, {"frequency_cm-1": 124, "symmetry": "A (∥ b)", "relative_intensity": 9, "raman_active": true, "kinetic_energy": "La 61%, O 24%, Hf 15%"}, {"frequency_cm-1": 127, "symmetry": "B (⊥ b)", "relative_intensity": 0, "raman_active": true, "kinetic_energy": "La 78%"}, {"frequency_cm-1": 130, "symmetry": "A (∥ b)", "relative_intensity": 1, "raman_active": true, "kinetic_energy": "La 53%, Hf 38%"}, {"frequency_cm-1": 130, "symmetry": "B (⊥ b)", "relative_intensity": 0, "raman_active": true, "kinetic_energy": "La 85%"}, {"frequency_cm-1": 132, "symmetry": "A (∥ b)", "relative_intensity": 7, "raman_active": true, "kinetic_energy": "La 43%, Hf 41%, O 16%"}, {"frequency_cm-1": 133, "symmetry": "B (⊥ b)", "relative_intensity": 7, "raman_active": true, "kinetic_energy": "La 56%, Hf 32%"}, {"frequency_cm-1": 142, "symmetry": "A (∥ b)", "relative_intensity": 4, "raman_active": true, "kinetic_energy": "O 42%, Hf 37%, La 22%"}, {"frequency_cm-1": 144, "symmetry": "A (∥ b)", "relative_intensity": 12, "raman_active": true, "kinetic_energy": "La 47%, Hf 40%"}, {"frequency_cm-1": 145, "symmetry": "B (⊥ b)", "relative_intensity": 14, "raman_active": true, "kinetic_energy": "La 43%, O 29%, Hf 28%"}, {"frequency_cm-1": 148, "symmetry": "A (∥ b)", "relative_intensity": 8, "raman_active": true, "kinetic_energy": "Hf 50%, O 31%, La 19%"}, {"frequency_cm-1": 165, "symmetry": "A (∥ b)", "relative_intensity": 1, "raman_active": true, "kinetic_energy": "Hf 59%, O 29%"}, {"frequency_cm-1": 165, "symmetry": "B (⊥ b)", "relative_intensity": 1, "raman_active": true, "kinetic_energy": "La 71%, Hf 15%"}, {"frequency_cm-1": 167, "symmetry": "B (⊥ b)", "relative_intensity": 1, "raman_active": true, "kinetic_energy": "La 50%, O 30%, Hf 20%"}, {"frequency_cm-1": 172, "symmetry": "A (∥ b)", "relative_intensity": 1, "raman_active": true, "kinetic_energy": "O 44%, La 41%, Hf 15%"}, {"frequency_cm-1": 175, "symmetry": "A (∥ b)", "relative_intensity": 14, "raman_active": true, "kinetic_energy": "Hf 35%, O 33%, La 32%"}, {"frequency_cm-1": 177, "symmetry": "B (⊥ b)", "relative_intensity": 0, "raman_active": true, "kinetic_energy": "Hf 47%, O 36%, La 17%"}, {"frequency_cm-1": 179, "symmetry": "A (∥ b)", "relative_intensity": 11, "raman_active": true, "kinetic_energy": "La 41%, O 36%, Hf 23%"}, {"frequency_cm-1": 184, "symmetry": "B (⊥ b)", "relative_intensity": 0, "raman_active": true, "kinetic_energy": "Hf 53%, O 40%"}, {"frequency_cm-1": 185, "symmetry": "A (∥ b)", "relative_intensity": 8, "raman_active": true, "kinetic_energy": "La 56%, Hf 22%, O 22%"}, {"frequency_cm-1": 188, "symmetry": "B (⊥ b)", "relative_intensity": 3, "raman_active": true, "kinetic_energy": "Hf 43%, O 39%, La 19%"}, {"frequency_cm-1": 196, "symmetry": "A (∥ b)", "relative_intensity": 2, "raman_active": true, "kinetic_energy": "O 54%, Hf 36%"}, {"frequency_cm-1": 197, "symmetry": "B (⊥ b)", "relative_intensity": 4, "raman_active": true, "kinetic_energy": "Hf 59%, La 21%, O 21%"}, {"frequency_cm-1": 197, "symmetry": "B (⊥ b)", "relative_intensity": 4, "raman_active": true, "kinetic_energy": "Hf 54%, O 32%"}, {"frequency_cm-1": 206, "symmetry": "A (∥ b)", "relative_intensity": 0, "raman_active": true, "kinetic_energy": "O 70%, Hf 24%"}, {"frequency_cm-1": 210, "symmetry": "A (∥ b)", "relative_intensity": 6, "raman_active": true, "kinetic_energy": "Hf 59%, O 23%, La 18%"}, {"frequency_cm-1": 211, "symmetry": "B (⊥ b)", "relative_intensity": 4, "raman_active": true, "kinetic_energy": "O 52%, Hf 33%"}, {"frequency_cm-1": 220, "symmetry": "A (∥ b)", "relative_intensity": 0, "raman_active": true, "kinetic_energy": "La 38%, O 35%, Hf 28%"}, {"frequency_cm-1": 224, "symmetry": "B (⊥ b)", "relative_intensity": 10, "raman_active": true, "kinetic_energy": "Hf 41%, O 38%, La 21%"}, {"frequency_cm-1": 225, "symmetry": "A (∥ b)", "relative_intensity": 9, "raman_active": true, "kinetic_energy": "O 57%, Hf 31%"}, {"frequency_cm-1": 230, "symmetry": "B (⊥ b)", "relative_intensity": 44, "raman_active": true, "kinetic_energy": "O 65%, Hf 25%"}, {"frequency_cm-1": 233, "symmetry": "B (⊥ b)", "relative_intensity": 3, "raman_active": true, "kinetic_energy": "O 67%, La 20%"}, {"frequency_cm-1": 237, "symmetry": "A (∥ b)", "relative_intensity": 0, "raman_active": true, "kinetic_energy": "O 78%, Hf 20%"}, {"frequency_cm-1": 239, "symmetry": "A (∥ b)", "relative_intensity": 10, "raman_active": true, "kinetic_energy": "O 81%"}, {"frequency_cm-1": 240, "symmetry": "B (⊥ b)", "relative_intensity": 90, "raman_active": true, "kinetic_energy": "O 77%, Hf 19%"}, {"frequency_cm-1": 250, "symmetry": "B (⊥ b)", "relative_intensity": 38, "raman_active": true, "kinetic_energy": "O 77%, Hf 18%"}, {"frequency_cm-1": 251, "symmetry": "A (∥ b)", "relative_intensity": 100, "raman_active": true, "kinetic_energy": "O 70%, Hf 27%"}, {"frequency_cm-1": 258, "symmetry": "B (⊥ b)", "relative_intensity": 40, "raman_active": true, "kinetic_energy": "O 86%"}, {"frequency_cm-1": 261, "symmetry": "A (∥ b)", "relative_intensity": 0, "raman_active": true, "kinetic_energy": "O 81%"}, {"frequency_cm-1": 263, "symmetry": "B (⊥ b)", "relative_intensity": 62, "raman_active": true, "kinetic_energy": "O 90%"}, {"frequency_cm-1": 264, "symmetry": "A (∥ b)", "relative_intensity": 6, "raman_active": true, "kinetic_energy": "O 87%"}, {"frequency_cm-1": 267, "symmetry": "B (⊥ b)", "relative_intensity": 53, "raman_active": true, "kinetic_energy": "O 84%"}, {"frequency_cm-1": 268, "symmetry": "A (∥ b)", "relative_intensity": 0, "raman_active": true, "kinetic_energy": "O 87%"}, {"frequency_cm-1": 273, "symmetry": "B (⊥ b)", "relative_intensity": 25, "raman_active": true, "kinetic_energy": "O 89%"}, {"frequency_cm-1": 276, "symmetry": "A (∥ b)", "relative_intensity": 9, "raman_active": true, "kinetic_energy": "O 94%"}, {"frequency_cm-1": 278, "symmetry": "B (⊥ b)", "relative_intensity": 11, "raman_active": true, "kinetic_energy": "O 90%"}, {"frequency_cm-1": 286, "symmetry": "A (∥ b)", "relative_intensity": 60, "raman_active": true, "kinetic_energy": "O 93%"}, {"frequency_cm-1": 287, "symmetry": "B (⊥ b)", "relative_intensity": 61, "raman_active": true, "kinetic_energy": "O 86%"}, {"frequency_cm-1": 295, "symmetry": "B (⊥ b)", "relative_intensity": 42, "raman_active": true, "kinetic_energy": "O 88%"}, {"frequency_cm-1": 296, "symmetry": "A (∥ b)", "relative_intensity": 12, "raman_active": true, "kinetic_energy": "O 85%"}, {"frequency_cm-1": 298, "symmetry": "A (∥ b)", "relative_intensity": 15, "raman_active": true, "kinetic_energy": "O 92%"}, {"frequency_cm-1": 299, "symmetry": "B (⊥ b)", "relative_intensity": 16, "raman_active": true, "kinetic_energy": "O 88%"}, {"frequency_cm-1": 307, "symmetry": "A (∥ b)", "relative_intensity": 0, "raman_active": true, "kinetic_energy": "O 89%"}, {"frequency_cm-1": 313, "symmetry": "B (⊥ b)", "relative_intensity": 36, "raman_active": true, "kinetic_energy": "O 81%"}, {"frequency_cm-1": 314, "symmetry": "A (∥ b)", "relative_intensity": 0, "raman_active": true, "kinetic_energy": "O 95%"}, {"frequency_cm-1": 329, "symmetry": "A (∥ b)", "relative_intensity": 0, "raman_active": true, "kinetic_energy": "O 94%"}, {"frequency_cm-1": 332, "symmetry": "A (∥ b)", "relative_intensity": 3, "raman_active": true, "kinetic_energy": "O 96%"}, {"frequency_cm-1": 334, "symmetry": "B (⊥ b)", "relative_intensity": 5, "raman_active": true, "kinetic_energy": "O 98%"}, {"frequency_cm-1": 337, "symmetry": "B (⊥ b)", "relative_intensity": 20, "raman_active": true, "kinetic_energy": "O 97%"}, {"frequency_cm-1": 339, "symmetry": "A (∥ b)", "relative_intensity": 12, "raman_active": true, "kinetic_energy": "O 93%"}, {"frequency_cm-1": 347, "symmetry": "B (⊥ b)", "relative_intensity": 24, "raman_active": true, "kinetic_energy": "O 94%"}, {"frequency_cm-1": 350, "symmetry": "A (∥ b)", "relative_intensity": 2, "raman_active": true, "kinetic_energy": "O 94%"}, {"frequency_cm-1": 351, "symmetry": "B (⊥ b)", "relative_intensity": 7, "raman_active": true, "kinetic_energy": "O 96%"}, {"frequency_cm-1": 352, "symmetry": "A (∥ b)", "relative_intensity": 8, "raman_active": true, "kinetic_energy": "O 96%"}, {"frequency_cm-1": 363, "symmetry": "B (⊥ b)", "relative_intensity": 4, "raman_active": true, "kinetic_energy": "O 91%"}, {"frequency_cm-1": 368, "symmetry": "B (⊥ b)", "relative_intensity": 2, "raman_active": true, "kinetic_energy": "O 92%"}, {"frequency_cm-1": 371, "symmetry": "A (∥ b)", "relative_intensity": 3, "raman_active": true, "kinetic_energy": "O 99%"}, {"frequency_cm-1": 384, "symmetry": "A (∥ b)", "relative_intensity": 1, "raman_active": true, "kinetic_energy": "O 97%"}, {"frequency_cm-1": 390, "symmetry": "A (∥ b)", "relative_intensity": 16, "raman_active": true, "kinetic_energy": "O 94%"}, {"frequency_cm-1": 393, "symmetry": "B (⊥ b)", "relative_intensity": 3, "raman_active": true, "kinetic_energy": "O 97%"}, {"frequency_cm-1": 416, "symmetry": "B (⊥ b)", "relative_intensity": 3, "raman_active": true, "kinetic_energy": "O 98%"}, {"frequency_cm-1": 424, "symmetry": "B (⊥ b)", "relative_intensity": 6, "raman_active": true, "kinetic_energy": "O 98%"}, {"frequency_cm-1": 427, "symmetry": "A (∥ b)", "relative_intensity": 0, "raman_active": true, "kinetic_energy": "O 100%"}, {"frequency_cm-1": 444, "symmetry": "A (∥ b)", "relative_intensity": 4, "raman_active": true, "kinetic_energy": "O 94%"}, {"frequency_cm-1": 450, "symmetry": "B (⊥ b)", "relative_intensity": 7, "raman_active": true, "kinetic_energy": "O 96%"}, {"frequency_cm-1": 453, "symmetry": "A (∥ b)", "relative_intensity": 13, "raman_active": true, "kinetic_energy": "O 98%"}, {"frequency_cm-1": 462, "symmetry": "B (⊥ b)", "relative_intensity": 4, "raman_active": true, "kinetic_energy": "O 96%", "motion": "stretches Hf–O"}, {"frequency_cm-1": 481, "symmetry": "B (⊥ b)", "relative_intensity": 5, "raman_active": true, "kinetic_energy": "O 98%", "motion": "stretches Hf–O"}, {"frequency_cm-1": 482, "symmetry": "A (∥ b)", "relative_intensity": 0, "raman_active": true, "kinetic_energy": "O 98%"}, {"frequency_cm-1": 492, "symmetry": "B (⊥ b)", "relative_intensity": 7, "raman_active": true, "kinetic_energy": "O 97%"}, {"frequency_cm-1": 494, "symmetry": "A (∥ b)", "relative_intensity": 10, "raman_active": true, "kinetic_energy": "O 97%", "motion": "stretches Hf–O"}, {"frequency_cm-1": 494, "symmetry": "B (⊥ b)", "relative_intensity": 1, "raman_active": true, "kinetic_energy": "O 96%"}, {"frequency_cm-1": 507, "symmetry": "B (⊥ b)", "relative_intensity": 33, "raman_active": true, "kinetic_energy": "O 97%", "motion": "stretches Hf–O"}, {"frequency_cm-1": 508, "symmetry": "A (∥ b)", "relative_intensity": 11, "raman_active": true, "kinetic_energy": "O 98%", "motion": "stretches Hf–O"}, {"frequency_cm-1": 511, "symmetry": "B (⊥ b)", "relative_intensity": 28, "raman_active": true, "kinetic_energy": "O 98%", "motion": "stretches Hf–O"}, {"frequency_cm-1": 514, "symmetry": "A (∥ b)", "relative_intensity": 7, "raman_active": true, "kinetic_energy": "O 99%", "motion": "stretches Hf–O"}, {"frequency_cm-1": 524, "symmetry": "A (∥ b)", "relative_intensity": 26, "raman_active": true, "kinetic_energy": "O 98%", "motion": "stretches Hf–O"}, {"frequency_cm-1": 529, "symmetry": "B (⊥ b)", "relative_intensity": 2, "raman_active": true, "kinetic_energy": "O 98%", "motion": "stretches Hf–O"}, {"frequency_cm-1": 532, "symmetry": "A (∥ b)", "relative_intensity": 15, "raman_active": true, "kinetic_energy": "O 98%", "motion": "stretches Hf–O"}, {"frequency_cm-1": 534, "symmetry": "A (∥ b)", "relative_intensity": 0, "raman_active": true, "kinetic_energy": "O 99%", "motion": "stretches Hf–O"}, {"frequency_cm-1": 537, "symmetry": "B (⊥ b)", "relative_intensity": 80, "raman_active": true, "kinetic_energy": "O 99%", "motion": "stretches Hf–O"}, {"frequency_cm-1": 556, "symmetry": "B (⊥ b)", "relative_intensity": 23, "raman_active": true, "kinetic_energy": "O 97%", "motion": "stretches Hf–O"}, {"frequency_cm-1": 560, "symmetry": "A (∥ b)", "relative_intensity": 10, "raman_active": true, "kinetic_energy": "O 97%", "motion": "stretches Hf–O"}, {"frequency_cm-1": 565, "symmetry": "B (⊥ b)", "relative_intensity": 5, "raman_active": true, "kinetic_energy": "O 97%", "motion": "stretches Hf–O"}, {"frequency_cm-1": 572, "symmetry": "A (∥ b)", "relative_intensity": 1, "raman_active": true, "kinetic_energy": "O 98%", "motion": "stretches Hf–O"}, {"frequency_cm-1": 584, "symmetry": "B (⊥ b)", "relative_intensity": 5, "raman_active": true, "kinetic_energy": "O 98%", "motion": "stretches Hf–O"}, {"frequency_cm-1": 588, "symmetry": "A (∥ b)", "relative_intensity": 1, "raman_active": true, "kinetic_energy": "O 98%", "motion": "stretches Hf–O"}, {"frequency_cm-1": 594, "symmetry": "B (⊥ b)", "relative_intensity": 3, "raman_active": true, "kinetic_energy": "O 97%", "motion": "stretches Hf–O"}, {"frequency_cm-1": 595, "symmetry": "A (∥ b)", "relative_intensity": 21, "raman_active": true, "kinetic_energy": "O 98%", "motion": "stretches Hf–O"}, {"frequency_cm-1": 597, "symmetry": "B (⊥ b)", "relative_intensity": 0, "raman_active": true, "kinetic_energy": "O 97%", "motion": "stretches Hf–O"}, {"frequency_cm-1": 673, "symmetry": "B (⊥ b)", "relative_intensity": 4, "raman_active": true, "kinetic_energy": "O 96%", "motion": "stretches Hf–O"}, {"frequency_cm-1": 674, "symmetry": "A (∥ b)", "relative_intensity": 8, "raman_active": true, "kinetic_energy": "O 95%", "motion": "stretches Hf–O"}, {"frequency_cm-1": 735, "symmetry": "A (∥ b)", "relative_intensity": 0, "raman_active": true, "kinetic_energy": "O 99%", "motion": "stretches Hf–O"}, {"frequency_cm-1": 742, "symmetry": "B (⊥ b)", "relative_intensity": 5, "raman_active": true, "kinetic_energy": "O 99%", "motion": "stretches Hf–O"}, {"frequency_cm-1": 743, "symmetry": "A (∥ b)", "relative_intensity": 0, "raman_active": true, "kinetic_energy": "O 98%", "motion": "stretches Hf–O"}, {"frequency_cm-1": 749, "symmetry": "B (⊥ b)", "relative_intensity": 5, "raman_active": true, "kinetic_energy": "O 99%", "motion": "stretches Hf–O"}, {"frequency_cm-1": 775, "symmetry": "A (∥ b)", "relative_intensity": 0, "raman_active": true, "kinetic_energy": "O 99%", "motion": "stretches Hf–O"}, {"frequency_cm-1": 781, "symmetry": "B (⊥ b)", "relative_intensity": 0, "raman_active": true, "kinetic_energy": "O 100%", "motion": "stretches Hf–O"}]}, "ground_state": {"method": "r²SCAN", "program": "dft", "energy_above_hull_meV_per_atom": 40, "magnetic_order": "none"}, "notes_on_the_results": {"notes": ["The second strongest line, at 240 cm⁻¹, is 90% as strong as the strongest, so a small error could make them change places.", "The Born charges, as means over directions and each element's atoms, are 4.16 for La, 5.21 for Hf and −2.68 for O. A line's dipole needn't follow from the mean Born charges, since their principal values run from −4.23 to −1.33 for O.", "The remaining notes are on the crystal's structure and ground state.", "The crystal lies 40 meV per atom above another structure of this formula, one from the Materials Project in space group Fd-3m."]}, "run_times": {"this_property": ["r²SCAN DFPT Γ-point phonons, permittivity and Born charges with their ground state (44 atoms, 18 k-points, further k-points of its own for the field's response): 7.2 min on 16 vCPUs (AMD EPYC)."]}}